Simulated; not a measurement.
{"formula": "Hf7TiO16", "space_group": "P-1", "property": "phonon spectrum", "method": {"name": "harmonic phonons by finite displacements in r²SCAN", "program": "The DFT code for the forces and phonopy 4.13 for the interpolation, with our own scripts for the force constants and sums", "known_error": "In our tests of r²SCAN on insulators without moments, the highest optical frequency at Γ, without any longitudinal shift, was typically 1.3% from the measured one (91 crystals) and the entropy at 298 K 1.2% (62), with nine in ten within about 6 and 4%, but one soft polar mode was 30% too low."}, "notes": ["The force constants are from frozen waves at 8 distinct wavevectors, on a superlattice that is at least 16 Å across.", "The LO–TO splitting is from Born charges and ε∞ found by perturbation theory with r²SCAN.", "The optical frequencies at Γ are without the shift of the longitudinal modes.", "The sums over the modes are given whether or not the crystal survives to each temperature, and leave out anharmonicity and thermal expansion.", "An instability between the calculated wavevectors could be missed, as could a weak one to a uniform strain.", "The Debye temperature is that of a Debye spectrum with the same mean frequency, and can lie far from the usual one, which rests on the sound waves.", "The dispersion's lines are in the reciprocal axes of the conventional cell, and run from Γ up to the wave that doubles the primitive cell. A point with * is interpolated, which is least sure for the lowest branches, and can make a real mode imaginary. At ζ = 0 the longitudinal modes have their shift for that direction. Only the lowest and the highest modes are listed, and … stands for the rest.", "Wavevectors q are in the reciprocal axes of the conventional cell.", "The values leave out spin–orbit coupling.", "The remaining notes are on the crystal's structure and ground state.", "In a wide-gap oxide of Ti, V, Nb, Ta, Mo or W, the gap in r²SCAN is typically 0 to 15% below the measured edge of absorption, by our tests."], "values": {"has_imaginary_modes": false, "highest_frequency_cm-1": 808, "optical_frequencies_at_gamma_cm-1": [84, 93, 99, 104, 104, 105, 106, 108, 112, 118, 119, 124, 125, 128, 130, 130, 133, 133, 136, 138, 149, 150, 154, 168, 169, 171, 174, 176, 179, 179, 192, 193, 194, 196, 203, 204, 206, 210, 210, 221, 223, 225, 228, 231, 238, 245, 252, 254, 256, 264, 272, 275, 285, 285, 288, 293, 295, 299, 302, 307, 309, 317, 323, 326, 332, 338, 344, 345, 349, 355, 358, 367, 369, 372, 378, 379, 390, 394, 397, 398, 406, 408, 412, 414, 419, 442, 449, 451, 456, 458, 461, 463, 467, 468, 474, 488, 489, 495, 496, 498, 499, 500, 506, 509, 515, 523, 528, 528, 534, 550, 550, 555, 559, 559, 565, 567, 571, 575, 577, 579, 584, 598, 603, 621, 636, 653, 653, 665, 672, 700, 704, 727, 728, 732, 741, 742, 762, 766, 772, 787, 794], "highest_longitudinal_frequency_at_gamma_cm-1": 808, "frequencies_at_zone_boundary_cm-1": {"q = (1/2, 0, 1/2)": [62, 64, 70, 76, 84, 85, 104, 108, 108, 111, 115, 116, 118, 118, 121, 125, 127, 132, 132, 132, 133, 137, 141, 146, 152, 155, 159, 164, 165, 166, 169, 172, 183, 185, 188, 193, 197, 200, 205, 210, 218, 222, 224, 226, 228, 230, 234, 235, 246, 249, 258, 259, 265, 277, 282, 285, 286, 290, 296, 299, 300, 304, 308, 315, 317, 322, 325, 330, 336, 342, 348, 356, 359, 364, 367, 370, 375, 377, 381, 390, 393, 397, 401, 403, 408, 412, 423, 424, 441, 456, 458, 461, 464, 473, 473, 475, 478, 479, 486, 489, 491, 495, 495, 499, 499, 506, 521, 526, 530, 530, 540, 543, 546, 549, 557, 560, 564, 569, 576, 579, 581, 584, 587, 589, 601, 614, 621, 623, 668, 672, 682, 693, 700, 707, 712, 712, 750, 750, 764, 764, 776, 780, 780, 784], "q = (0, 1/2, 1/2)": [63, 70, 73, 76, 93, 97, 98, 103, 108, 109, 113, 116, 118, 119, 120, 122, 125, 130, 133, 134, 135, 137, 141, 142, 146, 148, 160, 166, 168, 173, 174, 174, 179, 181, 183, 184, 198, 204, 212, 213, 217, 218, 222, 224, 230, 231, 235, 245, 250, 252, 256, 263, 264, 272, 272, 274, 287, 292, 293, 295, 306, 309, 318, 319, 322, 327, 334, 341, 347, 348, 348, 355, 358, 362, 365, 370, 374, 374, 385, 389, 391, 396, 401, 401, 414, 417, 418, 423, 425, 428, 431, 440, 458, 459, 472, 477, 481, 483, 488, 491, 492, 498, 502, 503, 516, 521, 527, 529, 531, 537, 538, 542, 550, 552, 554, 559, 565, 566, 572, 574, 576, 579, 598, 600, 603, 608, 619, 622, 670, 671, 685, 698, 706, 709, 711, 714, 745, 748, 759, 765, 775, 777, 779, 780], "q = (0, 1/2, 0)": [64, 67, 70, 76, 82, 84, 101, 106, 106, 112, 115, 116, 118, 119, 122, 123, 128, 128, 129, 133, 135, 140, 140, 145, 147, 157, 159, 163, 164, 164, 172, 176, 177, 179, 185, 193, 203, 206, 206, 212, 214, 218, 224, 229, 231, 232, 238, 245, 248, 249, 258, 262, 264, 267, 276, 277, 286, 287, 294, 299, 304, 306, 307, 314, 320, 323, 333, 334, 339, 350, 354, 359, 363, 363, 372, 373, 374, 379, 383, 385, 387, 393, 397, 398, 411, 416, 421, 422, 446, 446, 452, 452, 465, 469, 473, 478, 479, 479, 486, 489, 493, 495, 497, 499, 500, 507, 523, 526, 529, 530, 541, 548, 549, 554, 555, 561, 563, 565, 571, 574, 578, 584, 586, 596, 608, 613, 620, 620, 666, 678, 691, 692, 694, 694, 712, 714, 743, 753, 763, 772, 773, 776, 783, 787], "q = (0, 0, 1/2)": [67, 68, 70, 73, 99, 101, 101, 104, 106, 106, 113, 116, 116, 120, 122, 124, 125, 126, 127, 131, 132, 133, 138, 146, 153, 156, 159, 165, 165, 168, 169, 173, 177, 179, 196, 198, 199, 204, 206, 211, 218, 221, 222, 228, 228, 234, 237, 242, 245, 251, 253, 254, 267, 274, 280, 281, 283, 292, 294, 300, 302, 303, 312, 313, 321, 328, 333, 338, 340, 344, 349, 353, 359, 359, 374, 376, 380, 382, 383, 388, 391, 396, 397, 400, 412, 414, 417, 424, 431, 434, 443, 446, 452, 460, 460, 468, 482, 487, 487, 490, 503, 503, 506, 510, 512, 515, 518, 524, 529, 532, 538, 539, 545, 552, 554, 557, 564, 572, 575, 577, 580, 585, 591, 592, 602, 604, 627, 629, 649, 665, 673, 676, 715, 720, 726, 726, 742, 745, 751, 757, 768, 779, 797, 798], "q = (1/2, 0, 0)": [67, 73, 76, 76, 94, 99, 102, 102, 104, 111, 112, 118, 119, 121, 122, 122, 123, 124, 130, 131, 133, 136, 137, 142, 145, 153, 158, 160, 171, 175, 175, 176, 178, 181, 185, 187, 197, 204, 208, 209, 212, 218, 226, 227, 231, 231, 237, 243, 243, 246, 257, 260, 267, 270, 280, 282, 288, 289, 295, 299, 302, 307, 307, 310, 321, 323, 330, 335, 342, 350, 353, 355, 359, 364, 374, 376, 378, 379, 388, 392, 395, 396, 404, 408, 411, 414, 416, 418, 428, 430, 433, 440, 453, 462, 466, 468, 478, 484, 488, 492, 497, 501, 501, 503, 516, 518, 528, 529, 532, 537, 538, 539, 543, 549, 559, 562, 563, 570, 574, 575, 577, 585, 590, 600, 605, 613, 616, 621, 661, 681, 689, 694, 704, 707, 707, 711, 742, 750, 762, 763, 770, 773, 782, 784], "q = (1/2, 1/2, 0)": [70, 76, 80, 82, 94, 96, 97, 99, 100, 102, 103, 107, 109, 115, 118, 121, 128, 131, 131, 133, 135, 136, 138, 140, 147, 151, 158, 161, 163, 165, 168, 169, 177, 188, 196, 196, 201, 205, 211, 216, 219, 226, 227, 229, 234, 236, 241, 244, 246, 248, 260, 264, 266, 273, 274, 279, 281, 286, 289, 298, 302, 308, 309, 315, 315, 321, 334, 335, 340, 342, 345, 356, 356, 361, 367, 372, 380, 381, 382, 391, 394, 395, 399, 399, 405, 410, 416, 419, 427, 433, 456, 462, 465, 470, 471, 476, 486, 486, 488, 495, 503, 506, 508, 509, 510, 518, 520, 523, 533, 533, 540, 540, 544, 545, 551, 554, 556, 565, 576, 577, 581, 587, 593, 595, 610, 610, 627, 628, 647, 663, 669, 673, 702, 712, 715, 721, 748, 754, 760, 766, 768, 773, 779, 790], "q = (1/2, 1/2, 1/2)": [74, 78, 82, 83, 90, 92, 92, 97, 100, 104, 107, 109, 110, 114, 115, 116, 118, 122, 130, 134, 136, 138, 141, 142, 146, 151, 157, 171, 173, 180, 181, 187, 190, 190, 198, 199, 203, 204, 205, 208, 211, 219, 220, 221, 226, 228, 236, 243, 244, 247, 256, 258, 264, 271, 271, 277, 277, 284, 286, 295, 298, 302, 307, 307, 317, 317, 326, 330, 333, 339, 342, 346, 353, 356, 362, 368, 381, 383, 387, 388, 390, 393, 405, 410, 412, 422, 424, 450, 457, 457, 459, 465, 466, 470, 473, 480, 482, 482, 482, 491, 493, 497, 500, 506, 506, 512, 518, 520, 522, 524, 528, 532, 540, 544, 552, 558, 559, 564, 575, 579, 584, 588, 595, 599, 607, 616, 637, 650, 656, 656, 665, 681, 709, 717, 720, 732, 739, 749, 752, 754, 760, 769, 790, 803]}, "dispersion_cm-1": {"(ζ, 0, 0)": {"ζ = 0": [0, 0, 0, 84, 93, 99, 104, 104, 105, 106, 108, 112, 118, 119, 124, 125, 128, "…", 762, 766, 772, 787, 794], "ζ = 1/4*": [35, 41, 69, 87, 93, 96, 101, 103, 106, 108, 111, 113, 118, 120, 122, "…", 761, 770, 771, 783, 791], "ζ = 1/2": [67, 73, 76, 76, 94, 99, 102, 102, 104, 111, 112, 118, 119, 121, 122, "…", 763, 770, 773, 782, 784]}, "(0, ζ, 0)": {"ζ = 0": [0, 0, 0, 85, 93, 99, 104, 104, 105, 106, 108, 112, 118, 119, 124, 125, 128, "…", 766, 772, 784, 791, 794], "ζ = 1/4*": [34, 39, 71, 86, 91, 94, 95, 100, 106, 110, 111, 113, 116, 117, 121, "…", 770, 772, 777, 785, 792], "ζ = 1/2": [64, 67, 70, 76, 82, 84, 101, 106, 106, 112, 115, 116, 118, 119, 122, "…", 772, 773, 776, 783, 787]}, "(0, 0, ζ)": {"ζ = 0": [0, 0, 0, 84, 93, 99, 104, 104, 105, 106, 108, 112, 118, 119, 124, 125, 128, "…", 766, 772, 786, 794, 796], "ζ = 1/4*": [37, 39, 55, 89, 90, 95, 99, 104, 108, 110, 114, 116, 118, 120, 122, "…", 763, 770, 782, 796, 797], "ζ = 1/2": [67, 68, 71, 73, 99, 101, 101, 104, 106, 106, 113, 116, 116, 120, 122, "…", 757, 768, 779, 797, 798]}}, "density_of_states": {"bin_width_cm-1": 50, "percent_of_modes": [0, 5, 12, 8, 9, 7, 7, 8, 6, 8, 8, 7, 3, 3, 3, 4, 0]}, "mean_frequency_cm-1": 372, "mean_frequency_by_element_cm-1": {"Hf": 169, "Ti": 299, "O": 466}, "debye_temperature_of_the_mean_frequency_K": 714, "widest_gap_cm-1": 0, "zero_point_energy_meV_per_atom": 69.2, "vibrational_free_energy_meV_per_atom": {"50 K": 69, "100 K": 68, "200 K": 59, "298 K": 44, "600 K": -39, "1000 K": -204}, "vibrational_entropy_J_per_K_mol_atoms": {"50 K": 1.0, "100 K": 4.3, "200 K": 11.8, "298 K": 18.4, "600 K": 33.2, "1000 K": 45.4}, "isochoric_heat_capacity_J_per_K_mol_atoms": {"50 K": 2.6, "100 K": 7.3, "200 K": 14.6, "298 K": 18.7, "600 K": 23.0, "1000 K": 24.2}, "isochoric_specific_heat_at_298_K_J_per_g_K": 0.289, "mean_on_site_force_constant_N_per_m": {"Hf": 384, "Ti": 300, "O": 231}, "rms_displacement_along_one_axis_at_298_K_Å": {"Hf": 0.053, "Ti": 0.063, "O": 0.071}, "rms_displacement_along_one_axis_at_0_K_Å": {"Hf": 0.026, "Ti": 0.038, "O": 0.052}, "rms_displacement_by_axis_at_298_K_Å": {"Hf": {"a": 0.052, "b": 0.053, "c": 0.053}, "Ti": {"a": 0.061, "b": 0.068, "c": 0.062}, "O": {"a": 0.068, "b": 0.069, "c": 0.075}}}, "structure": {"cell": {"a": 8.411, "b": 8.476, "c": 9.424, "alpha": 111.07, "beta": 107.69, "gamma": 104.98}, "sites": [["Hf", "2i", 0.1209, 0.3688, 0.0363], ["Hf", "2i", 0.124, 0.8671, 0.5358], ["Hf", "2i", 0.1643, 0.1606, 0.2839], ["Hf", "2i", 0.3313, 0.8396, 0.2135], ["Hf", "2i", 0.3337, 0.3446, 0.7198], ["Hf", "2i", 0.3742, 0.1289, 0.9658], ["Hf", "2i", 0.3745, 0.6322, 0.4668], ["Ti", "2i", 0.1717, 0.6536, 0.778], ["O", "2i", 0.0878, 0.8821, 0.1413], ["O", "2i", 0.0891, 0.3914, 0.6436], ["O", "2i", 0.0993, 0.3963, 0.266], ["O", "2i", 0.1119, 0.9006, 0.7664], ["O", "2i", 0.1325, 0.0999, 0.4898], ["O", "2i", 0.1333, 0.595, 0.9847], ["O", "2i", 0.2387, 0.6975, 0.6185], ["O", "2i", 0.244, 0.2041, 0.1148], ["O", "2i", 0.2573, 0.7997, 0.391], ["O", "2i", 0.2608, 0.303, 0.8926], ["O", "2i", 0.3617, 0.8979, 0.0081], ["O", "2i", 0.3671, 0.4058, 0.5154], ["O", "2i", 0.3897, 0.1007, 0.7346], ["O", "2i", 0.3894, 0.6017, 0.2362], ["O", "2i", 0.4049, 0.6212, 0.8593], ["O", "2i", 0.4131, 0.1202, 0.3599]], "relaxed_in": "r²SCAN", "starting_structure": "an ordered model of a disordered alloy, made by putting other elements into a structure from the Materials Project or the Crystallography Open Database and relaxing it with the learned potential PET-OMat"}, "ground_state": {"method": "r²SCAN", "program": "dft", "energy_above_hull_meV_per_atom": 16, "magnetic_order": "none"}, "notes_on_the_results": {"notes": ["The zone's boundary is listed only where a wave doubles the cell. The softest mode there has 87% of its kinetic energy on Hf and 12% on O. Hf moves furthest.", "The spectrum has no gap wider than 6 cm⁻¹."]}, "run_times": {"this_property": ["r²SCAN single point, 649 runs: from 61 s (48 atoms, 4×4×4 k-mesh) to 6.2 min (96 atoms, 32 k-points) on 16 vCPUs, summing to 34 h.", "r²SCAN DFPT permittivity and Born charges with their ground state (48 atoms, 3×3×3 k-mesh, further k-points of its own for the field's response): 61 s on 16 vCPUs (AMD EPYC).", "phonopy, phonon spectrum and thermal properties from given force constants (48 atoms): 27 s on 4 vCPUs (AMD EPYC).", "phonopy, phonon density of states from given force constants (48 atoms): 9 s on 4 vCPUs (AMD EPYC).", "phonopy, phonon dispersion from given force constants (48 atoms): 2 s on 4 vCPUs (AMD EPYC).", "Together these used 542 vCPU-hours."]}}